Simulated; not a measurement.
{"formula": "U2Ru3Si5", "space_group": "C2/c", "property": "electric field gradients and quadrupole couplings", "method": {"name": "r²SCAN", "program": "dft", "known_error": "In our tests on 74 crystals, none a known magnet or with a U, 83 quadrupole couplings lay typically 10% from the measured ones, but small ones can be far off, and in four salts with nearly degenerate d orbitals Fe's Mössbauer splittings were mostly 1.6 to 3 times too large."}, "notes": ["The gradients are for atoms at rest. Vzz is the tensor's principal value of largest size. A coupling is the size of eQVzz/h, for the isotope's tabulated quadrupole moment Q (Stone, IAEA, INDC(NDS)-0833, 2021). A site's number counts its element's sites in the structure's order.", "Spin–orbit coupling is left out, which can move the gradients at and beside U. In our tests it moved some heavy elements' by next to nothing, and Bi's in Bi₂Se₃ by over half.", "The gradients are those of the magnetic state, whose order, uneven filling of the orbitals or slight distortion can give a site a gradient or an asymmetry that the structure's symmetry forbids. Where it makes a site's atoms differ, the largest is given. An NQR line leaves out the hyperfine field of that order, which would split it.", "The remaining notes are on the crystal's structure and ground state.", "A partly filled 5f shell has several states in r²SCAN, and a calculation can end in one that is up to 0.1 eV per atom above the lowest, with another gap and another ranking of the magnetic orders. In our tests, r²SCAN's volumes for metals with moments on uranium ran from 4% too small to 7% too large.", "DFT can miss strong correlation in the 5f bands of uranium, so the real states at the Fermi level may be quite different.", "r²SCAN can give a metal moments that are too large, or that the real one lacks, and can choose the wrong order."], "caution": "Some of these results are doubtful; see the notes after them.", "values": {"sites": {"U": {"Vzz_1e21_V_per_m2": null}, "Ru1": {"Vzz_1e21_V_per_m2": 3.75, "asymmetry": 0.42, "Vzz_axis": "along b (towards a neighbouring Si)", "isotope": "101Ru", "quadrupole_coupling_size_MHz": 41.8, "highest_NQR_line_MHz": 12.1}, "Ru2": {"Vzz_1e21_V_per_m2": -3.45, "asymmetry": 0.57, "Vzz_axis": "at 12° to its shortest bond (to Si)", "isotope": "101Ru", "quadrupole_coupling_size_MHz": 38.3, "highest_NQR_line_MHz": 10.9}, "Si1": {"Vzz_1e21_V_per_m2": -3.35, "asymmetry": 0.83}, "Si2": {"Vzz_1e21_V_per_m2": 2.78, "asymmetry": 0.27}, "Si3": {"Vzz_1e21_V_per_m2": 4.88, "asymmetry": 0.68}, "Si4": {"Vzz_1e21_V_per_m2": -4.36, "asymmetry": 0.28}}}, "structure": {"cell": {"a": 11.121, "b": 11.883, "c": 5.693, "beta": 119.15}, "sites": [["U", "8f", 0.2299, 0.1363, 0.2383], ["Ru", "4e", 0, 0.4998, 0.25], ["Ru", "8f", 0.0999, 0.145, 0.626], ["Si", "4e", 0, 0.0092, 0.25], ["Si", "4e", 0, 0.2831, 0.25], ["Si", "4e", 0, 0.7059, 0.25], ["Si", "8f", 0.1629, 0.4024, 0.1593]], "relaxed_in": "r²SCAN", "starting_structure": "a calculated one from the Materials Project"}, "ground_state": {"method": "r²SCAN", "program": "dft", "energy_above_hull_meV_per_atom": 0, "magnetic_order": "antiferromagnetic"}, "notes_on_the_results": {"notes": ["In 10²¹ V/m², Vzz comes out as −9.91 (asymmetry 0.55) at U. That isn't given as a value, since the f shell may be partly filled, and this calculation can't be relied on for which of its orbitals are filled.", "By Löwdin's projections, Ru1's d orbitals hold 7.48 electrons, and dxy + dx²−y² − (dxz + dyz)/2 − dz² is +0.05, with z along the axis of Vzz; Ru2's d orbitals hold 7.46 electrons, and dxy + dx²−y² − (dxz + dyz)/2 − dz² is −0.12, with z along the axis of Vzz. These counts move charge from anions to cations, so they compare only between sites with like neighbours, and to about 0.03 electron. A positive imbalance makes Vzz more positive, but uneven p orbitals, which aren't counted, often outweigh it.", "At Si1, Si2, Si3 and Si4, a coarser mesh of k-points may change the gradient by up to a quarter, or by 0.04 × 10²¹ V/m² where it is small.", "Where the asymmetry is near 1, Vzz's sign and axis say little.", "The remaining notes are on the crystal's structure and ground state.", "The ground state's moments on uranium are the spins alone, without the orbital moments that spin–orbit coupling brings. The real moments on uranium, and their order, may be quite different, and in many such metals they vanish."]}, "run_times": {"this_property": ["r²SCAN single point with electric field gradients, 2 runs (20 atoms, spin-polarised): 7.1 min (288 k-points) and 16 min (576 k-points) on 16 vCPUs (AMD EPYC).", "r²SCAN single point (20 atoms, 288 k-points, spin-polarised): 8.0 min on 16 vCPUs (AMD EPYC).", "Together these used 8.4 vCPU-hours."]}}